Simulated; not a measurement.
{"material": "amorphous Al₆₄Y₃₆ oxide", "nominal_atomic_percent": {"Al": 25.6, "O": 60.0, "Y": 14.4}, "how_its_cells_were_made": "The learned potential PET-MAD-S 1.6 cooled 6 melts of about 100 atoms (starting temperature 3400 to 4100 K) at 76 to 91 K/ps, with its pressure corrected to DFT's, to 45% of their starting temperature, and then to 300 K in a few ps. VASP, in r²SCAN+rVV10 without spin, then relaxed each glass's atoms and volume at 0 K. Springs kept the hot anions from pairing. So fast a quench leaves more disorder than a real glass has, and the composition may really crystallise or unmix.", "cell": "Number 1 of 6. One cell's values scatter about the glass's.", "atoms_in_the_cell": {"Al": 26, "O": 60, "Y": 14}, "structure": {"method": "A learned potential's quench, last relaxed in r²SCAN+rVV10 by our DFT code.", "cubic_cell_side_angstrom": 10.713, "positions_angstrom": {"Al": [[8.91, 1.33, 6.78], [4.96, 6.18, 7.04], [4.01, 4.26, 4.57], [3.06, 6.26, 9.93], [6.8, 4.95, 4.2], [8.83, 9.26, 8.6], [2.26, 5.54, 6.95], [4.38, 0.66, 9.05], [5.83, 1.64, 0.92], [9.71, 5.24, 1.44], [6.74, 9.8, 10.43], [3.46, 2.31, 7.02], [8.61, 1.76, 2.09], [10.3, 4.18, 6.91], [9.7, 4.14, 3.88], [0.39, 8.2, 6.92], [2.03, 9.51, 3.34], [0.48, 1.8, 2.15], [0.76, 2.01, 5.23], [6.67, 10.03, 3.27], [7.28, 4.27, 0.36], [3.03, 0.97, 0.89], [6.75, 6.99, 9.48], [2.55, 10.53, 6.44], [6.83, 2.07, 4.54], [4.42, 5.17, 1.87]], "O": [[9.87, 2.9, 2.61], [7.83, 0.96, 3.44], [7.73, 7.92, 8.31], [3.3, 10.58, 10.25], [10.02, 1.01, 5.47], [0.05, 3.68, 5.26], [9.92, 0.71, 1.54], [7.97, 6.35, 4.08], [5.63, 0.57, 4.34], [1.18, 4.29, 7.68], [6.18, 10.63, 1.21], [0.32, 9.34, 3.29], [10.39, 8.41, 8.62], [1.67, 9.34, 7.27], [7.86, 6.01, 10.41], [3.08, 2.21, 8.78], [5.57, 8.64, 2.86], [5.84, 10.24, 8.96], [1.37, 1.58, 3.63], [1.1, 6.71, 6.57], [9.7, 8.42, 5.96], [9.13, 5.45, 7.29], [4.09, 0.45, 7.19], [9.86, 7.01, 1.08], [3.26, 4.53, 3.01], [1.44, 8.78, 0.9], [5.28, 7.88, 6.45], [9.41, 2.8, 7.56], [1.78, 1.39, 6.54], [3.65, 5.64, 5.68], [2.91, 10.08, 4.8], [6.31, 5.46, 5.91], [3.19, 2.92, 5.34], [6.24, 8.11, 0.09], [4.99, 3.25, 7.28], [8.07, 3.66, 4.51], [3.59, 6.54, 1.07], [5.6, 3.41, 4.19], [10.35, 4.48, 10.7], [5.56, 4.58, 0.71], [10.66, 5.31, 2.92], [3.68, 7.93, 9.7], [7.13, 3.63, 9.43], [8.07, 4.87, 1.89], [8.47, 10.53, 7.5], [5.27, 1.79, 10.03], [2.99, 10.5, 2.22], [7.34, 2.49, 1.16], [2.95, 4.52, 10.43], [5.95, 5.84, 8.47], [2.74, 7.9, 3.18], [1.56, 1.91, 0.78], [3.49, 5.79, 8.16], [1.33, 6.65, 9.94], [8.2, 9.14, 2.56], [4.29, 1.93, 1.71], [5.54, 5.89, 3.17], [7.24, 1.69, 6.24], [8.49, 9.73, 10.25], [7.23, 9.28, 5.0]], "Y": [[4.5, 7.57, 4.4], [1.84, 8.87, 9.49], [9.99, 9.25, 1.24], [3.71, 1.39, 3.76], [7.35, 7.11, 2.06], [6.2, 10.24, 6.7], [4.13, 8.73, 1.06], [9.33, 9.9, 4.46], [7.85, 7.21, 6.06], [7.22, 3.86, 7.37], [1.37, 3.35, 9.76], [1.45, 6.7, 1.86], [4.79, 3.83, 9.39], [9.89, 6.26, 9.4]]}}, "density": {"method": "The volume that VASP's r²SCAN+rVV10 gave after the learned potential's quench.", "known_error": "It was 4% from the measured density (root mean square) in 45 oxide glasses and dense films.", "g_per_cm3": 3.92}, "thermal_conductivity": {"method": "Calculated by the harmonic theory of Allen and Feldman, in r²SCAN+rVV10 without spin, by our plane-wave PAW DFT code. That relaxed the cell's atoms again at its volume, to 0.003 eV/Å, and found its force constants by perturbation theory, at 500 eV and Γ. They were interpolated to 4×4×4 wavevectors, with the long-ranged forces of the Born charges. A mode's diffusivity sums its couplings to the others by the heat flux, and we gave that sum's delta function a Gaussian's standard deviation of 1.3 meV, which is four spacings of the lower half of the modes. The modes have Bose–Einstein statistics, and the structure is frozen at every temperature. Anharmonicity, the long free paths of sound waves, any electrons' heat and a film's interfaces are left out.", "known_error": "It usually reads low, and it failed its check on films. For about 55 bulk oxide glasses at room temperature, it gave a median 0.8 of the measured value, and 0.65 to 1.1 for eight in ten. About a quarter of those were measured as diffusivities, which we multiplied by our own heat capacities. For 19 oxide and nitride films the median was 0.8 too, but that range was 0.5 to 1.6, and it predicted the changes between one laboratory's films no better than assuming none. In–Zn and In–Ga–Zn oxides read 0.45 to 0.75, and no oxide of Hf or Zr could be checked. Other temperatures are nearly unchecked, and the cold values can be much lower still, as Si₃N₄'s was at 100 K.", "at_300_k_w_per_m_k": 1.05, "along_x_y_and_z_at_300_k_w_per_m_k": [1.09, 1.0, 1.05], "by_temperature_w_per_m_k": {"100 K": 0.47, "150 K": 0.686, "200 K": 0.845, "250 K": 0.962, "300 K": 1.05, "400 K": 1.15, "500 K": 1.22, "600 K": 1.25}}, "dielectric_response": {"method": "Perturbation theory in r²SCAN+rVV10 by our DFT code, on a shifted 2×2×2 mesh, with the ions' part from the harmonic modes at Γ. One soft mode can dominate that part in a cell.", "known_error": "These weren't themselves checked against measurements. In 356 oxide cells both constants were a median 2% above those of a method in VASP, whose static constant erred by about 25% against measured oxides. That one was 1.6 to 1.8 times too high for five of nine films with much La or Zr, and only 0.4 to 0.6 of the four highest measured constants, those of Nb₂O₅, SrTa₂O₆, LaLuO₃ and a bismuth borate.", "electronic_dielectric_constant": 3.18, "static_dielectric_constant": 13.3, "mean_born_charges_e": {"Al": 2.74, "O": -2.02, "Y": 3.59}}, "run_times": ["r²SCAN+rVV10 relaxation, perturbation theory with a field and Allen–Feldman sums in our DFT code (100 atoms): 376 s on 16 vCPUs (AMD EPYC)."]}